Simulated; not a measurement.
{"formula": "MgZn2O3", "space_group": "Imm2", "property": "point defect", "of": {"defect": "Zn vacancy"}, "method": {"name": "HSE06 supercell at one k-point, with the atoms held where r²SCAN left them after a search in PBEsol, and corrected for its size", "program": "VASP 6.6.1, with our DFT code for the band gap and the permittivities, and pydefect 0.10.1 for the correction", "known_error": "This sort of defect wasn't checked systematically, but donors' levels deeper than 0.1 eV were 0.3 eV from measured ones on average, and anion vacancies' 0.5 eV; it binds localised holes less deeply than our study in r²SCAN, by up to 2 eV in the widest gaps."}, "notes": ["Charges from +2 to −2 were calculated, in a supercell of 54 atoms whose images lie 9.6 Å apart. There, at one mean-value k-point, away from Γ, VASP relaxed 34 defect structures with PBEsol, and then, with r²SCAN, the best at each charge that the defect held. A relaxation stops, often at its first step in the second functional, once it is predicted to gain under 4 meV more in the first or 8 meV in the second, and that gain is counted. One that runs out of steps may have up to 50 meV left. The size correction (after Kumagai and Oba) uses a static permittivity of 7.5 to 7.8 by axis.", "VASP then ran HSE06 on six of the defect's structures and on the perfect cell, with the atoms held. Those are the states that were stable in r²SCAN or might become so, and the hybrid hasn't tested any other charge. The valence-band top is the perfect cell's highest level, moved by r²SCAN's step from its k-point to the true top, and the gap of 3.2 eV is HSE06's by our DFT code.", "At a charge of 0 or above, the vacancy's holes can bond the anions around it in many ways. So further starting structures brought those anions together, or moved one towards the empty site. The most promising new structures, if any, were also relaxed in r²SCAN, and count where it finds them clearly lower. A still lower one isn't ruled out.", "Only the nearest neighbours are listed, so longer bonds may be left out.", "The remaining notes are on the crystal's structure and ground state.", "The gap of an oxide of Zn, Cd, In or tetravalent Sn in r²SCAN is often half the real one."], "caution": "Some of these results are doubtful; see the notes after them.", "structure": {"cell": {"a": 3.231, "b": 9.662, "c": 4.536}, "sites": [["Mg", "2a", 0, 0, 0], ["Zn", "4d", 0, 0.3333, 0.9961], ["O", "2b", 0, 0.5, 0.7443], ["O", "4d", 0, 0.1656, 0.7481]], "relaxed_in": "r²SCAN", "starting_structure": "a calculated one from the Alexandria database"}, "values": {"host_band_gap_eV": 3.21, "stable_charges": [2, 0, -1, -2], "further_charges_may_be_stable": true, "transition_levels": [{"charges": "+2/0", "above_valence_band_eV": 0.59, "below_conduction_band_eV": 2.61}, {"charges": "0/-1", "above_valence_band_eV": 0.6, "below_conduction_band_eV": 2.61}, {"charges": "-1/-2", "above_valence_band_eV": 1.73, "below_conduction_band_eV": 1.48}]}, "ground_state": {"method": "r²SCAN", "program": "our DFT code", "energy_above_hull_meV_per_atom": 47, "magnetic_order": "none"}, "notes_on_the_results": {"notes": ["A hybrid can put a charge's structures and spins in another order than r²SCAN does, and tends to favour bonds between anions. So any other one that r²SCAN had relaxed was to be repeated too, if by r²SCAN's differences of energy it would come within 0.2 eV of being stable in HSE06, or within 0.8 eV where it has more such bonds than r²SCAN's choice. That added one run, at a charge of +2. For the charge of +2, a state with one more such bond lies 0.51 eV below the first one that HSE06 ran, and takes its place. r²SCAN had put it 0.10 eV above its own choice.", "As the Fermi level rises through the gap, the defect's charge goes from +2 to 0, then −1, then −2. (+2/0) lies 0.59 eV above the valence-band top and 2.61 eV below the conduction-band bottom. It takes more than one electron at once (negative U), and there the charge +1 lies 0.19 eV higher. (0/−1) lies 0.60 eV above the valence-band top and 2.61 eV below the conduction-band bottom. (−1/−2) lies 1.73 eV above the valence-band top and 1.48 eV below the conduction-band bottom.", "Counting from the valence-band top, the study from r²SCAN's energies, in the same gap, has (+2/−1) unsettled at 0.35 eV; (−1/−2) at 2.21 eV. That study's energy at a charge of −1 isn't plain r²SCAN's, whose self-interaction tends to spread a carrier. The trapped hole's energy is taken from its orbital, as calculated in the same structure without that carrier. Not all of that study's levels are settled.", "At a charge of −2, its 4 nearest O (at first 1.98 Å away) move about 0.15 Å outwards. At a charge of −1, with one unpaired electron and 68% of the atoms' spin on one O, its 4 nearest O (at first 1.98 Å away) move by 0.1 to 0.3 Å outwards. At a charge of 0, one O atom nearby moves 1.2 Å, and then has 1 O at 1.54 Å. At a charge of +2, one O atom nearby moves 2.0 Å, into the empty site, and then has 2 O at 1.45 to 1.53 Å.", "At a charge of +1, HSE06 leaves a force of 1.6 eV/Å, net of any in the perfect cell, on an atom of a localised state that misses being stable by 0.19 eV, so that state might gain up to some tenths of an eV by relaxing. With self-interaction taken out, the study in r²SCAN traps a hole 2.21 eV from the valence-band top, at a charge of −1. Methods can differ by half an eV or more on such a carrier, even on one structure.", "The study in r²SCAN has these doubts, which the hybrid hasn't tested. With the Fermi level at the valence-band top, Mg on Zn's site and a distant vacancy of Mg together cost 0.7 eV less, so there this vacancy may turn into such a pair.", "HSE06 often makes so wide a gap too narrow, by a few tenths of an eV or, in the widest, by over 2 eV, so levels may lie further from one edge or both than is given, and one just inside the true gap may be missed.", "Separate calculations, on this crystal or similar ones, suggest that, at a charge of +2, +1 or 0, the vacancy may have a lower structure than this search found. So a level may be off by some tenths of an eV. The values and notes are for the structures that were found, which may persist behind a barrier that wasn't calculated."]}, "run_times": {"this_property": ["Our DFT code, r²SCAN single point (6 atoms, 128 k-points): 6 s on 4 vCPUs (AMD EPYC).", "Our DFT code, HSE06 single point with band energies (6 atoms, 135 k-points, bands at 1 k-point): 20 s on 16 vCPUs (AMD EPYC).", "Our DFT code, r²SCAN single point with band energies (6 atoms, 243 k-points, bands at 4 k-points): 9 s on 4 vCPUs (AMD EPYC).", "Our DFT code, r²SCAN DFPT Γ-point phonons, permittivity and Born charges with their ground state (6 atoms, 192 k-points, further k-points of its own for the field's response): 48 s on 4 vCPUs (Intel Xeon 6975P-C).", "pydefect, finite-size charge corrections, 38 runs: 2 to 4 s each on 4 vCPUs, summing to 95 s.", "Its runs, timed or not, include those on the perfect crystal, and the semilocal search for the defect's structures."]}}